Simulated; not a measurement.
{"property": "capture of carriers at a defect's level", "host": "β-Si₃N₄", "formula": "Si3N4", "space_group": "P6_3/m", "defect": "Ge on a site of N", "symbol": "Ge_N", "level": "(+3/+2)", "lies_on": "site 1 of N's 2 kinds (3 Si at a mean 1.73 Å in the crystal)", "method": "Every value is calculated by DFT, and not measured, in our plane-wave PAW DFT code. Each is under its method's name: the screened hybrid HSE06; DD-r²SCAN, which is r²SCAN with a share of 1/ε∞ = 0.248 of unscreened exact exchange; the middle-range hybrid HISS; or plain r²SCAN, whose gap is too narrow. The cell has 168 sites, on r²SCAN's lattice, with one mean-value k-point and smooth cutoffs centred on 480 eV (HSE06 and HISS) and 510 eV (DD-r²SCAN and r²SCAN). Each charge's start came from a search of many sites, shapes and spins in r²SCAN and HSE06. HSE06 relaxed those starts. To find two states that a downhill path joins, one charge's structure is then given the other charge and relaxed. Each method relaxed both states at those spins, and followed each along the line through the minima, with closed shells kept unpolarised. Lower electronic states were searched for at both minima's structures, and not at the other points. The points take a looser SCF tolerance than the default, which moved a test's energy by under 0.2 meV. Where the carrier leaves its orbital on the defect, the difference of the two curves is extended as a straight line. Levels have Kumagai and Oba's correction (Phys. Rev. B 89, 195205), and count from that method's own band edges. The ions beyond the cell are added, as a second vibration that a point charge displaces, to the relaxation energies, Huang–Rhys factors, light, barriers and cross-sections. Cross-sections follow Alkauskas, Yan and Van de Walle (Phys. Rev. B 90, 075202), on each method's anharmonic curves. All take HSE06's electron–phonon coupling with the bands within 26 meV of the edge, uncorrected for the cell's charge, and a point charge's Sommerfeld factor at HSE06's harmonic mean mass. That analysis is by our own code. There is no spin–orbit coupling, dispersion term, vibrational entropy or narrowing of the gap by vibrations.", "lab_check": {"result": "This kind missed most of the marks that were set before it was compared with measurements. Only its levels passed. The figures are HSE06's, mostly for Si, Ge and GaN, and no gate oxide or silicon nitride was checked.", "levels": "Passed in HSE06 and DD-r²SCAN, and missed in the other two. 55 of 57 were found, and missed by 0.13 eV on average (10% of the gap), and by up to 0.67. DD-r²SCAN's missed by 0.13, HISS's by 0.18 and r²SCAN's by 0.28. Differences within a host missed by 0.14 eV, which is 90% of their mean size, though those over 0.2 eV had the right sign in 93% of pairs. The only three in oxides (Ga₂O₃ and ZnO) were all about 0.4 eV too shallow (34 to 71% of their depth). HSE06's gaps of GaN and AlN are 8% too narrow, and the other hybrids' 5 to 16% too wide. Oxides' gaps may be further off.", "relaxation_energies": "Missed. 20 were too large by 0.17 eV on average (53% of the measured mean), as an offset and not a factor, and the other hybrids' were larger still. In GaN about 0.07 eV of that comes from how the measured ones are defined. Changes within a host were good to 28%, and those over 0.1 eV had the right sign in 96% of pairs. Ten phonon energies were 37% too low, largely as they leave out the ions beyond the cell.", "light": "Missed. All 16 energies were too low, by 0.45 eV on average (17%; DD-r²SCAN's missed by 12% and HISS's by 11%) and by up to 1.3 in ZnO, though changes over 0.2 eV within a host all had the right sign. Ten widths in GaN were within 11% on average, but their order was unreliable.", "cross_sections": "Missed badly. 30 of 44 got a value. The 16 that release under three times their relaxation energy were off by a median factor of 10, and by up to 10⁵. The other 14 were off by a median factor of about 6,000, and by up to 10¹⁰ or more, nearly all too low, as were all 7 at attractive centres.", "barriers": "Missed. The cross-sections' own had a value for only 11, which missed by 0.02 eV on average, or as much as their size. Of the 16 classical barriers on the curves, 8 were under 0.1 eV, and the rest were 0.12 to 2.3 eV. So a high barrier or a small cross-section here doesn't show that the real capture is slow."}, "known_error": "A random sample, of 69 levels of 25 defects, was repeated in HSE06 in a cell about twice as large, at one k-point. In gaps over 2 eV the levels moved by 0.3% of the gap on average, the relaxation energies by 1.5% of their mean and the barriers by 5% of theirs. In narrower gaps those were 1.3%, 7% and 27%, the last mostly in a few cases. Cross-sections typically moved under twofold, but at worst by over 10⁵ (in Ge). By the later, fuller set of those repeats, about one in nine distances between the minima, and one in seven Huang–Rhys factors, moved by 10% or more. Searching 26 crossings in all coordinates changed their barriers by about 20% of their mean, and lowered 5 by over 0.1 eV. In a small cell, VASP's HSE06 repeated 172 sums of the two relaxation energies to 0.3% of their mean in the wider gaps, and to 0.5% in the narrower. In one more it ended in another electronic state, and was 55% higher. A barrier that rests on an extended curve is rough. Searching 47 defects again, with three times the random moves, found a state that was over 0.1 eV lower at 5 of their 154 stable charges (3%), all in oxides.", "definitions": "Q is the mass-weighted distance along the straight line from the higher charge's minimum (x = 0) to the lower's (x = 1). A charge's relaxation energy is its energy at the other's structure above its own minimum. Its phonon energy is from the cell's curvature along Q about that minimum, and its Huang–Rhys factor counts the phonons in its relaxation. A barrier on the curves is the least classical energy at which the two states meet, with the carrier at its band's edge. Tunnelling or a crossing off the line can make a real activation energy far lower, and a repulsive centre's field adds to it. Marcus's is (released − λ)²/4λ, for the mean relaxation energy λ, where the two are within twofold. A capture is inverted if it releases more than the final charge's relaxation energy. Light's energies are vertical ones, between the level and that band's edge. They're given where they lie in the gap and both charges keep the carrier on the defect, and don't show that it glows. A width is at half height, for a Gaussian. It takes one vibration along the line for all those in the cell, and so is narrower than they would give wherever soft and stiff ones both take part. A cross-section is for direct capture by many phonons alone, into one final structure, and is the coefficient over √(3kT/m), with the density-of-states mass. It leaves out capture through excited or hydrogen-like states, other vibrations, Auger capture and light, so a real one can be far larger. The carrier is taken to be in its band, though many oxides trap holes by themselves. A host's atom between the sites, with an empty site beside it, has sometimes just swung aside by about 1 Å, with its bonds whole. A small v is a vacancy.", "notes_with_values_in_HSE06_unless_they_name_another_method": ["Some of these results are doubtful; see the notes after them."], "band_gap_eV": {"HSE06": 5.77, "DD-r²SCAN": 6.95, "HISS": 6.62, "r²SCAN": 4.99}, "level_above_valence_band_eV": {"HSE06": 0.24, "DD-r²SCAN": 0.57, "HISS": 0.53, "r²SCAN": -0.48}, "distance_between_the_minima_u½Å": {"HSE06": 4.86, "DD-r²SCAN": 4.71, "HISS": 4.75, "r²SCAN": 4.64}, "longest_move_of_an_atom_Å": {"HSE06": 0.66, "DD-r²SCAN": 0.64, "HISS": 0.64, "r²SCAN": 0.66}, "part_of_each_relaxation_energy_from_ions_beyond_the_cell_eV": 0.21, "states": [{"charge": 3, "net_spin_μB": 0, "structure_in_HSE06": "One Si lies between the sites, with 4 N at 1.69 to 2.01 Å. One Ge lies 0.61 Å from a 3-fold site of N, with 2 N at 2.03 to 2.36 Å and 2 Si at 2.27 to 2.32 Å. A 4-fold site of Si is empty, 1.21 Å from the Si and 1.65 Å from the Ge. Those two atoms are 2.82 Å apart.", "relaxation_is_a_rough_one_from_an_extended_curve_in": "r²SCAN", "relaxation_energy_eV": {"HSE06": 1.3, "DD-r²SCAN": 1.29, "HISS": 1.42, "r²SCAN": 0.94}, "phonon_energy_meV": {"HSE06": 37, "DD-r²SCAN": 37, "HISS": 38, "r²SCAN": 35}, "Huang_Rhys_factor": {"HSE06": 31.0, "DD-r²SCAN": 31.0, "HISS": 34.0, "r²SCAN": 22.0}}, {"charge": 2, "net_spin_μB": 1, "structure_in_HSE06": "One Ge lies 0.48 Å from a 3-fold site of N, with 1 N at 2.07 Å and 3 Si at 2.23 to 2.35 Å.", "relaxation_energy_eV": {"HSE06": 1.76, "DD-r²SCAN": 1.88, "HISS": 1.95, "r²SCAN": 1.7}, "phonon_energy_meV": {"HSE06": 37, "DD-r²SCAN": 39, "HISS": 39, "r²SCAN": 38}, "Huang_Rhys_factor": {"HSE06": 43.0, "DD-r²SCAN": 45.0, "HISS": 46.0, "r²SCAN": 40.0}}], "electron_capture": {"reaction": "Ge_N(+3) + e⁻ → Ge_N(+2)", "centre": "attractive", "energy_released_eV": {"HSE06": 5.53, "DD-r²SCAN": 6.38, "HISS": 6.09, "r²SCAN": 5.47}, "barrier_rests_on_an_extended_curve_in": "HSE06, DD-r²SCAN and HISS", "barrier_on_the_curves_eV": {"HSE06": "over 2.5", "DD-r²SCAN": "over 2.5", "HISS": "over 2.5", "r²SCAN": "not found, as the level stops moving"}, "Marcus's_barrier_eV": {"HSE06": "over 2.5", "DD-r²SCAN": "over 2.5", "HISS": "over 2.5", "r²SCAN": "over 2.5"}, "emitted_light_eV": {"HSE06": 3.77, "DD-r²SCAN": 4.5, "HISS": 4.14, "r²SCAN": 3.78}, "its_width_at_0_K_eV": {"HSE06": 0.48, "DD-r²SCAN": 0.49, "HISS": 0.5, "r²SCAN": 0.47}, "doubts_on_the_cross_section": "In HSE06 the capture releases over three times its relaxation energy, where one vibration gives far too little, and other routes usually take over. An attractive centre often captures much faster through its hydrogen-like states.", "direct_multiphonon_cross_section_at_300_K_cm²": {"HSE06": "under 1e-24", "DD-r²SCAN": "under 1e-24", "HISS": "under 1e-24"}, "in_HSE06": {"coupling_eV_per_u½Å": 0.022, "coupling_taken_at": "Ge_N(+2)", "Sommerfeld_factor_at_300_K": 43.0}}, "hole_capture": {"reaction": "Ge_N(+2) + h⁺ → Ge_N(+3)", "centre": "repulsive", "energy_released_eV": {"HSE06": 0.24, "DD-r²SCAN": 0.57, "HISS": 0.53, "r²SCAN": -0.48}, "Marcus's_barrier_eV": {"HSE06": 0.27, "DD-r²SCAN": 0.16, "HISS": 0.2, "r²SCAN": 0.62}, "absorbed_light_that_frees_the_carrier_eV": {"HSE06": 2.0, "DD-r²SCAN": 2.45, "HISS": 2.48, "r²SCAN": 1.21}, "doubts_on_the_cross_section": "A point charge overstates the repulsion of so heavy or weakly screened a carrier.", "direct_multiphonon_cross_section_at_300_K_cm²": {"HSE06": "under 1e-24", "DD-r²SCAN": "under 1e-24", "HISS": "under 1e-24", "r²SCAN": "under 1e-24"}, "in_HSE06": {"coupling_eV_per_u½Å": 0.0076, "coupling_taken_at": "Ge_N(+3)", "Sommerfeld_factor_at_300_K": 2.1e-07}}, "agreement_between_methods": {"the_level_lies": {"in the gap's lower half": "HSE06, DD-r²SCAN and HISS", "outside the gap": "r²SCAN"}, "the_lower_barrier_on_the_curves_is": {"the hole's": "HSE06, DD-r²SCAN and HISS"}, "the_electron's_capture_is": {"inverted": "HSE06, DD-r²SCAN, HISS and r²SCAN"}, "the_hole's_capture_is": {"not inverted": "HSE06, DD-r²SCAN, HISS and r²SCAN"}, "range_of_λ_among_the_hybrids_as_percent_of_its_mean": 10}, "atoms_in_HSE06": {"orbital_that_takes_the_carrier": "By Löwdin's projections at x = 0.5 and one k-point, which can make like atoms differ, it has 48% on Ge1 (mostly p), 9% on N2 (mostly p), 7% on N3 (mostly p) and 6% on N6 (mostly p), and 3% on the half of the atoms that is furthest from the defect.", "bonds_and_near_distances_that_change_most_Å_from_+3_to_+2": ["Si1–N4 2.011 → 2.942", "Si1–Ge1 2.815 → 2.353", "Si4–Ge1 2.826 → 3.024", "N4–Si5 1.861 → 1.741", "N4–Si3 1.841 → 1.737", "Si2–Ge1 2.318 → 2.236"], "columns": "atom | place at x = 0, in Å from the defect's middle | move to x = 1, in Å | moments at x = 0 and 1, in μB | Bader charges likewise", "nearest_atoms": ["Si1 | 1.21 0.51 -0.23 | -0.64 -0.16 0.05 | 0.00 0.14 | 3.08 2.93", "Ge1 | -1.30 -0.59 0.40 | -0.22 -0.02 -0.10 | 0.00 0.31 | 0.01 -0.62", "N1 | 1.00 -0.33 -1.68 | 0.05 0.03 0.03 | 0.00 0.04 | -2.37 -2.37", "N2 | 0.89 -0.35 1.24 | 0.22 0.09 0.07 | 0.00 0.09 | -2.31 -2.35", "N3 | 0.17 1.86 -0.18 | -0.14 0.08 0.00 | 0.00 0.09 | -2.33 -2.35", "N4 | 3.04 -0.32 -0.17 | 0.32 -0.27 -0.01 | 0.00 0.00 | -2.36 -2.39", "N5 | -1.53 -0.59 2.42 | 0.02 0.00 -0.05 | 0.00 0.00 | -2.23 -2.22", "Si2 | -3.14 0.70 -0.15 | -0.11 0.02 0.00 | 0.00 0.04 | 2.97 3.00", "Si3 | 2.54 -1.15 -1.74 | 0.07 0.03 0.09 | 0.00 0.01 | 3.17 3.19", "Si4 | 0.10 0.15 2.74 | 0.05 -0.01 -0.04 | 0.00 0.01 | 3.18 3.17", "N6 | -4.30 -0.56 -0.17 | -0.13 0.04 -0.01 | 0.00 0.07 | -2.35 -2.36", "Si5 | 4.70 0.53 -0.18 | 0.04 -0.06 0.00 | 0.00 0.00 | 3.17 3.19"]}, "curves_in_HSE06": {"columns": "x | Q in u½Å | the cell's energy in eV above its own minimum, of Ge_N(+3) | of Ge_N(+2). Brackets mark a point that the curve leaves out, as one charge's electrons are changing their state there or before it, and a dash one that wasn't obtained.", "points": ["-0.56 | -2.71 | 2.676 | –", "-0.45 | -2.18 | 1.460 | (3.691)", "-0.33 | -1.58 | 0.635 | (2.815)", "-0.23 | -1.14 | 0.286 | 2.343", "0.00 | 0.00 | 0.000 | 1.554", "0.17 | 0.81 | 0.081 | 1.209", "0.33 | 1.62 | 0.253 | 0.918", "0.50 | 2.43 | 0.444 | 0.624", "0.67 | 3.24 | 0.631 | 0.332", "0.83 | 4.05 | 0.833 | 0.097", "1.00 | 4.86 | 1.098 | 0.000", "1.21 | 5.86 | (1.576) | 0.193", "1.36 | 6.60 | (2.064) | 0.619", "1.53 | 7.42 | – | 1.344", "1.73 | 8.40 | – | 2.739"]}, "host_crystal": {"primitive_cell_Å": ["0.0000 0.0000 -2.9061", "3.8027 -6.5865 0.0000", "-7.6055 0.0000 0.0000"], "supercell_matrix": [[0, 2, 1], [0, 1, -1], [-4, -1, 0]], "nearest_image_Å": 13.2, "means_over_directions_in_r²SCAN": {"optical_permittivity": 4.02, "static_permittivity": 7.75, "mean_longitudinal_optical_phonon_meV": 130}, "masses_of_one_band_and_valley_in_HSE06": {"electron": {"density_of_states": 0.71, "harmonic_mean": 0.47}, "hole": {"density_of_states": 1.0, "harmonic_mean": 0.96}}}, "notes_on_the_results": {"notes_with_values_in_HSE06_unless_they_name_another_method": ["This Ge_N(+3) lies 0.57 eV above the lowest that was found at that charge, which lies on site 2 of N's 2 kinds (3 Si at a mean 1.74 Å in the crystal). The level between the two charges' lowest states, which needs a change of site, is at 0.81 eV from the valence band's edge.", "At the other charge's structure Ge_N(+3) has a lower electronic state than the one whose values are given: by 0.18 eV in HSE06 (net spin 2 μB), 0.27 eV in DD-r²SCAN (net spin 2 μB) and 0.25 eV in HISS (net spin 2 μB).", "Ge_N(+2) is never the lowest charge (a negative U), by at least 0.26 eV: +3 and +1 are equal at 0.54 eV from the valence band's edge, though their lowest states and its own aren't all on one kind of site.", "In HSE06, DD-r²SCAN, HISS and r²SCAN an atom moves by over 0.6 Å, so one straight vibration describes the change only roughly.", "In r²SCAN the level lies outside the gap, so one of the two charges would give up its carrier to a band.", "In r²SCAN the level stops moving along the line before it reaches the conduction band. An excited state, which an extended curve may follow, or other motions could still take it there, so this doesn't show that electrons are captured slowly."]}, "run_times": ["HSE06 relaxation and search for lower electronic states in our DFT code, 4 runs (168 atoms): 19 to 25 s each on one H200.", "HSE06 in our DFT code: both charges' relaxations, the points of both curves, and the searches for lower electronic states (168 atoms): 153 s on one H200.", "HSE06 relaxation of the perfect supercell, and band edges in the primitive cell, in our DFT code (168 atoms): 27 s on one H200.", "HSE06 electron–phonon couplings with the band edges in our DFT code (168 atoms): 87 s on one H200.", "DD-r²SCAN in our DFT code: both charges' relaxations, the points of both curves, and the searches for lower electronic states (168 atoms): 219 s on one H200.", "DD-r²SCAN relaxation of the perfect supercell, and band edges in the primitive cell, in our DFT code (168 atoms): 17 s on one H200.", "HISS in our DFT code: both charges' relaxations, the points of both curves, and the searches for lower electronic states (168 atoms): 230 s on one H100.", "HISS relaxation of the perfect supercell, and band edges in the primitive cell, in our DFT code (168 atoms): 37 s on one H200.", "r²SCAN in our DFT code: both charges' relaxations, the points of both curves, and the searches for lower electronic states (168 atoms): 620 s on 32 vCPUs (AMD EPYC).", "r²SCAN relaxation of the perfect supercell, and band edges in the primitive cell, in our DFT code (168 atoms): 12 s on 32 vCPUs (AMD EPYC)."]}